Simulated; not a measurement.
{"fragment": "Al(CH3)", "formula": "AlCH3", "covered_by": "Al(CH3)*, 8 in the cell, or 5.7 a nm²", "face": "Al₃Ti(110)", "about": "Part of a network of reactions for the thermal atomic layer deposition of Al3Ti on itself. The slab was cut from the crystal at rev-vdW-DF2's lattice (a = 3.833, c = 8.610 Å), and is 8.1 Å thick, with its lowest 57% of atoms held and Al outermost. In rev-vdW-DF2 it had the lowest surface energy of 23 endings of 9 low-index faces that aren't polar, each in its smallest cell, at chemical potentials midway between those of the film's equilibria with its two neighbouring solids. In rev-vdW-DF2's tests of this slab with Cl, CO and an adatom, a finer k-mesh than the energies' moved an energy of adsorption by up to 0.03 eV (1.9%), a wider cell (where the site was the same) by 0.007 eV (0.5%), and more held layers by 0.07 eV (4.5%), where the percentages are of those energies' mean size.", "method": "Plane-wave PAW DFT in our DFT code. rev-vdW-DF2 made the structures and vibrations, from starts that learned potentials proposed, and r²SCAN+rVV10, optB88-vdW and RPBE are single points on those structures. optB88-vdW is close kin to rev-vdW-DF2, so their agreement shows little. RPBE has no dispersion, so it binds large fragments too weakly, to the slab and to each other. A star marks what is adsorbed. Energies are electronic, with no zero-point energy unless they say so. PET-MAD ran with D3 dispersion. The slab is Al66Ti18, with its lowest 48 atoms held, in a cell of 1.40 nm² by 25 Å, with a dipole correction. Its k-mesh is 2×2 shifted for structures and 3×3 shifted for energies, which are extrapolated from a Gaussian smearing of 0.2 eV. Each energy had a search for lower electronic states. rev-vdW-DF2's also tested for a magnet, and the other methods have spin only where it found one. In a bond or a structure the slab's atoms are marked (s) and the layer's (l), and z is from the slab's highest atom under the layer alone. Atoms count as bonded within 1.22 times the sum of their covalent radii plus 0.1 Å, and hollows of different stacking aren't told apart. Wavenumbers are with the slab held still, so by the reduced mass the stretch of a bond to one of its atoms is too low, by up to about half where that atom is much the lighter. The layer is held still too, so the stretch of a heavy atom's bond to one of its light atoms can be several times too low. The layer's copies are spectators, and whatever the equation names is added to them. Every structure has that same count, which stay whole on the slab but are arranged anew, and its energy is taken against the layer alone, as its own search arranged it, which needn't be the lowest way. What is added can squeeze the spectators into the rest of a small cell, which can cost more than on a wide face at this coverage. Only a metal atom that is added, bare or in a complex, may bond to spectators, and not if one of its ligands is their like. Any other bond to one counts as another species, and so as another step. Whether such a layer would form, or last at a process's temperature, isn't tested here.", "the_layer_alone_in_rev-vdW-DF2": {"copies_by_their_bonds": {"Al to 5 Al": 3, "Al to 4 Al and 1 Ti": 2, "Al to 2 Al": 2, "Al to 3 Al and 1 Ti": 1}, "contacts_of_bonding_length_between_copies": {"Al–Al": 6}}, "known_errors": ["Against 9 binding energies of H, O and small molecules on Ru, Rh and Ir, derived from measurements, the mean absolute error was 0.33 eV (29% of the mean size) in rev-vdW-DF2, 0.49 (43%) in r²SCAN+rVV10, 0.33 (29%) in optB88-vdW and 0.29 (25%) in RPBE. In rev-vdW-DF2, all of them were too strong. RPBE's error is mostly that of NH₃ and two alkanes, which it binds too weakly or not at all. In rev-vdW-DF2, 7 differences between them of over 0.2 eV (0.61 on average) were 25% off, and 100% had the right sign. So rev-vdW-DF2 missed our pass mark (0.2 eV and 25%, with differences under 50% off and 85% right in sign). Trends between faces are barely tested. No measured case had a halogen, a precursor or a large ligand, or was on Mo or a compound.", "In all 26 whole reactions that were checked against tabulated enthalpies (of metal halides, carbonyls and RuO₄), all four methods put the way from the gaseous precursor to the film too far uphill, by a mean 1.6 to 1.9 eV a molecule (47% to 57% of the mean size). Their spread doesn't show this error, and how it's shared among the steps is unknown.", "That check is of clean faces. Among spectators only two values were checked, water's binding among O on Ru and CO's barrier to burning among O on Rh (with 0.44 of a layer, against the measured 0.5), and the mean absolute error was 0.18 eV (20% of the mean size) in rev-vdW-DF2, 0.33 (37%) in r²SCAN+rVV10, 0.18 (21%) in optB88-vdW and 0.27 (30%) in RPBE. These are too few for a pass.", "A lower arrangement may exist. A fragment that is no step's reactant has seldom had such a start.", "Of 161 random states and tops on covered faces, a search twice as long from another seed found one lower by over 0.1 eV for 29 (18%), by 1.12 eV at most, and only a higher one for 25. It found one for 1 of the 2 that had none.", "In 14 random cases with no spin in the narrower cells, VASP's r²SCAN+rVV10 gave the saddles' heights over their two ends within 0.008 eV of this program's on average (1.0% of their mean size), and 0.04 eV at worst."], "search": "The learned potential PET-MAD relaxed 68 starts, and then 32 changes to the lowest. Some were set aside, as a spectator broke up (1 start). Another learned potential relaxed the lowest again. DFT relaxed 5 of the proposed structures.", "reaction": "Al(solid) + CH4(g) → Al(CH3)* + 0.5 H2(g)", "its_energy_eV": {"covered": {"rev-vdW-DF2": 0.24, "r²SCAN+rVV10": 0.3, "optB88-vdW": 0.14, "RPBE": 0.84, "range": "0.70 eV, 184% of their mean size (0.16 eV without RPBE)", "signs": "agree"}, "clean": {"rev-vdW-DF2": 0.01, "r²SCAN+rVV10": 0.0, "optB88-vdW": -0.05, "RPBE": 0.24}}, "rise_from_the_clean_face_eV": {"rev-vdW-DF2": 0.23, "r²SCAN+rVV10": 0.29, "optB88-vdW": 0.19, "RPBE": 0.59, "range": "0.40 eV, 123% of their mean size (0.10 eV without RPBE)", "signs": "agree"}, "in_rev-vdW-DF2": {"bonded": "Al to 5 Al", "bonded_on_the_clean_face": "Al to 4 Al and 1 Ti", "bonds_to_the_slab_Å": {"Al1–Al(s)": [2.57, 2.74, 2.75, 2.91, 2.92]}, "own_bonds_Å": {"Al1–C2": 1.98, "C2–H3": 1.1, "C2–H4": 1.1, "C2–H5": 1.1}, "bader_charge_e": 0.01, "bader_charges_e": {"Al1": 0.68, "C2": -0.69, "H3": 0.01, "H4": 0.0, "H5": 0.01}, "work_function_eV": {"the_layer_alone": 4.36, "with_it": 4.33}, "wavenumbers_cm-1": "78 92 110 124 176 201 604 636 649 1147 1385 1392 2937 3017 3032", "to_the_nearest_spectators_Å": ["Al1–Al(l) 4.29", "Al1–Al(l) 4.31", "H5–H(l) 4.39"], "structure_Å": "Al1 0.00 0.00 0.99; C2 0.09 0.06 2.97; H3 -0.79 -0.40 3.43; H4 0.99 -0.48 3.30; H5 0.16 1.11 3.31; Al(s) -0.31 0.01 -1.57; Al(s) 1.09 -2.22 -0.19; Al(s) -1.62 2.15 -0.11; Al(s) -1.63 -2.13 -0.19; Al(s) 1.07 2.23 -0.22; Al(l) -3.01 2.84 2.09; Al(l) -0.72 4.24 1.32; H(l) 3.99 3.25 3.16"}, "run_times": ["a search for a fragment's layers with the learned potential PET-MAD (194 atoms): 8,854 s on 16 vCPUs (AMD EPYC).", "anneals by molecular dynamics, and relaxations with a learned potential, and not DFT (124 atoms): 138 s on one shared H100.", "relaxations with a learned potential, and not DFT, 2 runs (124 to 129 atoms): 1 to 2 s each on one shared H100.", "rev-vdW-DF2 relaxation of a slab in our DFT code, 10 runs (124 to 129 atoms): 119 to 978 s each on 16 vCPUs (AMD EPYC, Intel Xeon).", "rev-vdW-DF2 single point on a slab in our DFT code, with a search for lower electronic states, 5 runs (124 to 129 atoms): 39 to 684 s each on 16 vCPUs (AMD EPYC, Intel Xeon).", "a search for a fragment's poses with the learned potential PET-MAD (89 atoms): 112 s on 16 vCPUs (AMD EPYC).", "a search for a fragment's poses among spectators with the learned potential PET-MAD (129 atoms): 553 s on 16 vCPUs (AMD EPYC).", "r²SCAN+rVV10 single point on a slab in our DFT code, with a search for lower electronic states, 2 runs (124 to 129 atoms): 127 to 184 s each on 16 vCPUs (AMD EPYC, Intel Xeon).", "optB88-vdW single point on a slab in our DFT code, with a search for lower electronic states, 2 runs (124 to 129 atoms): 47 to 71 s each on 16 vCPUs (AMD EPYC, Intel Xeon).", "RPBE single point on a slab in our DFT code, with a search for lower electronic states, 2 runs (124 to 129 atoms): 37 to 114 s each on 16 vCPUs (AMD EPYC, Intel Xeon).", "rev-vdW-DF2 force constants of an adsorbate by finite differences in our DFT code (129 atoms): 1,083 s on 16 vCPUs (Intel Xeon)."]}